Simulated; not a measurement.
{"formula": "NdVO4", "space_group": "I4_1/amd", "property": "dielectric response", "method": {"name": "r²SCAN perturbation theory, at 0 K", "program": "our DFT code", "known_error": "In our tests against measurements, in r²SCAN, electronic permittivities under 5, in transition metals' compounds, were typically 10% off (4 crystals), and static ones under 20 were 4% off (85, mostly measured at room temperature); in oxides with 4f in the core, three electronic ones were within 7% and four static ones under 30 were 1 to 22% off."}, "notes": ["The indices and the reflectance, at normal incidence, hold well below the gap and above the vibrations, and the polarisability is by Clausius and Mossotti's relation. A single permittivity is a mean over directions, and the single index and the reflectance follow from the mean electronic permittivity. The principal indices are listed lowest first, and the birefringence is their spread.", "Tensors have x along a and y in the plane of a and b, and a Born tensor is that of the atom at its site's listed position, with a row for each direction of the field.", "The listed frequencies are harmonic, at Γ and transverse, with each degenerate set given once. Stability away from Γ wasn't calculated.", "The remaining notes are on the crystal's structure and ground state.", "Nd is calculated as trivalent, with its 4f electrons held in the core, so their moment and levels are left out. Its PAW file is pslibrary's, regenerated with an added f projector that was set by agreement with VASP.", "The gap in r²SCAN is usually too narrow, but the 4f levels that are left out, above all Pr's and Tb's, can really lie inside a wide gap, and make the real one narrower still."], "structure": {"origin_choice": 2, "cell": {"a": 7.362, "c": 6.437}, "sites": [["Nd", "4a", 0, 0.75, 0.125], ["V", "4b", 0, 0.25, 0.375], ["O", "16h", 0, 0.0707, 0.2062]], "relaxed_in": "r²SCAN", "starting_structure": "a measured one from the Crystallography Open Database"}, "values": {"static_permittivity": 10.6, "electronic_permittivity": 3.91, "ionic_permittivity": 6.66, "refractive_index": 1.98, "principal_refractive_indices": [1.908, 1.908, 2.11], "birefringence": 0.202, "reflectance_below_the_gap": 0.108, "electronic_polarisability_Å3_per_formula_unit": 10.3, "static_permittivity_tensor": [[9.2, 0, 0], [0, 9.2, 0], [0, 0, 13.3]], "electronic_permittivity_tensor": [[3.64, 0, 0], [0, 3.64, 0], [0, 0, 4.45]], "born_charges_e": [{"site": "Nd", "mean": 4.48, "tensor": [[4.19, 0, 0], [0, 4.19, 0], [0, 0, 5.05]]}, {"site": "V", "mean": 3.8, "tensor": [[3.32, 0, 0], [0, 3.32, 0], [0, 0, 4.78]]}, {"site": "O", "mean": -2.07, "tensor": [[-0.77, 0, 0], [0, -2.99, -1.16], [0, -1.19, -2.46]]}], "infrared_active_frequencies_cm-1": [169, 227, 268, 307, 450, 787, 812], "permittivity_that_each_adds": [2.39, 2.39, 0.45, 0.0, 0.05, 0.87, 0.51], "other_optical_frequencies_cm-1": [85, 116, 129, 157, 163, 244, 246, 267, 337, 381, 388, 455, 478, 817, 826, 886, 898], "highest_polar_longitudinal_frequency_cm-1": 955}, "measured": ["The measured highest Raman-active phonon that isn't an LO mode is 871 cm⁻¹, by Raman spectroscopy (quoted by Errandonea and Garg, arXiv:1805.12418, 2018).", "A measured frequency includes anharmonicity, which a harmonic one leaves out, and a mode that the measurement doesn't see can lie higher.", "Measured: highest zone-centre phonon 871 cm⁻¹ (zircon, single crystal, 298 K, A1g, highest Raman-active mode).", "Measured: highest zone-centre phonon 871 cm⁻¹ (Raman).", "Measured: static permittivity 12 (polycrystal, 96% dense, microwave dielectric measurement)."], "ground_state": {"method": "r²SCAN", "program": "our DFT code", "energy_above_hull_meV_per_atom": 0, "magnetic_order_without_4f_moments": "none"}, "notes_on_the_results": {"notes": ["Of the 6.66 that the ions add to the mean permittivity, 2.39 comes from the vibration at 227 cm⁻¹ (kinetic energy 45% O, 43% Nd and 12% V), 2.39 from that at 169 cm⁻¹ (38% O, 36% Nd and 26% V) and 0.87 from that at 787 cm⁻¹ (67% O and 33% V). The polar vibrations' mean frequency, weighted by what each adds and taken over inverse squares, is 219 cm⁻¹.", "The lowest optical vibration's kinetic energy is 100% O, and the highest one's 100% O.", "The structure's symmetry forbids piezoelectricity.", "The remaining notes are on the crystal's structure and ground state.", "An estimate puts this formula's other structure higher. It rests on a stored DFT result in our DFT code's r²SCAN+rVV10, shifted by a fit to the scale of our DFT code's r²SCAN. Only the shift depends on a structure that a learned potential relaxed."]}, "run_times": {"this_property": ["Our DFT code, r²SCAN DFPT Γ-point phonons, permittivity and Born charges with their ground state (12 atoms, 45 k-points): 43 s on 16 vCPUs (AMD EPYC)."]}}